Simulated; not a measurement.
{"formula": "Li2BeSiO4", "space_group": "Pc", "property": "second-order optical susceptibility", "method": {"name": "r²SCAN perturbation theory to third order, for the electrons at low frequency with the ions held", "program": "The DFT code, with our own scripts for the figures over directions", "known_error": "In our tests on 17 crystals with gaps over 1.5 eV in r²SCAN, a main entry was typically 15% from the one measured with infrared light and at worst 3 times it, in NaNO₂, and small entries were far rougher."}, "notes": ["The response has local fields but no excitons, and keeps r²SCAN's own gap, which is about 6.9 eV on its k-mesh, though a mesh can miss the band edges.", "d is half of χ⁽²⁾, in Voigt's notation with x along a, y along b and z normal to both. Symmetry, and Kleinman's at low frequency, gives the entries that aren't listed, and all change sign in the inverted crystal.", "A powder's d is Kurtz and Perry's root mean square over orientations, which ignores phase matching. The largest d is a size, without its sign.", "Miller's ratio is the powder's d over the cube of the mean linear susceptibility.", "The remaining notes are on the crystal's structure and ground state.", "The gap in r²SCAN is typically 20 to 30% too narrow, by our tests."], "values": {"powder_d_pm_per_V": 0.23, "largest_d_with_pump_and_harmonic_polarised_alike_pm_per_V": 0.54, "light_polarised_for_that_d": "at θ = 75° from z and φ = 180° from x", "d_pm_per_V": {"d11": -0.48, "d31": 0.15, "d32": -0.08, "d12": -0.02, "d33": -0.01, "d13": 0.01}, "refractive_indices_for_light_polarised": {"at θ = 4° from z and φ = 0° from x": 1.624, "along b": 1.635, "at θ = 86° from z and φ = 180° from x": 1.64}, "miller_ratio_pm_per_V": 0.05}, "measured": ["Measured: refractive index 1.622 (liberite, at 589 nm, least principal value)."], "structure": {"cell": {"a": 4.691, "b": 4.933, "c": 7.675, "beta": 127.68}, "sites": [["Li", "2a", 0, 0.1649, 0], ["Li", "2a", 0.2525, 0.3243, 0.7523], ["Be", "2a", 0.5118, 0.1792, 0.5012], ["Si", "2a", 0.7609, 0.3209, 0.2501], ["O", "2a", 0.1371, 0.3006, 0.2805], ["O", "2a", 0.4536, 0.1423, 0.0341], ["O", "2a", 0.6398, 0.361, 0.7197], ["O", "2a", 0.8272, 0.1995, 0.4697]], "relaxed_in": "r²SCAN", "starting_structure": "a calculated one from the Materials Project"}, "ground_state": {"method": "r²SCAN", "program": "dft", "energy_above_hull_meV_per_atom": 0, "magnetic_order": "none"}, "run_times": {"this_property": ["r²SCAN DFPT Raman tensors and χ⁽²⁾ with their ground state (16 atoms, 32 k-points, 60-point k-mesh for the density and further k-points of its own for the field's response): 26 s on 16 vCPUs (AMD EPYC)."]}}